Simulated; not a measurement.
{"formula": "ZnInGaSe4", "space_group": "I-4", "property": "effective masses", "method": {"name": "r²SCAN+rVV10 without spin–orbit coupling or phonons, as the bare bands' conductivity masses, averaged over each edge's carriers at 300 K", "program": "The DFT code and BoltzTraP2 26.3.1", "known_error": "In our tests against HSE06 with spin–orbit coupling, r²SCAN's mean masses were 8% off for the electrons of 12 semiconductors and 13% off for the holes of nine, which were mostly too light."}, "notes": ["A carrier's mass is the harmonic mean over directions.", "The distance to the next band is the least at one k-point, among the states within 0.1 eV of the edge.", "Spin–orbit coupling on its heavy atoms can change the masses markedly.", "Spin–orbit coupling splits a degenerate valence top, and can make the holes' density-of-states mass lighter.", "The remaining notes are on the crystal's structure and ground state.", "The gap in r²SCAN+rVV10 is typically 20 to 30% too narrow, by our tests."], "structure": {"cell": {"a": 5.556, "c": 11.401}, "sites": [["Zn", "2a", 0, 0, 0], ["In", "2c", 0, 0.5, 0.25], ["Ga", "2b", 0, 0, 0.5], ["Se", "8g", 0.2193, 0.2733, 0.6261]], "relaxed_in": "r²SCAN+rVV10", "starting_structure": "a calculated one, made by putting other elements into a structure from the Materials Project or the Crystallography Open Database and relaxing it with the learned potential PET-OMat"}, "values": {"electron_mass_mₑ": 0.16, "electron_masses_by_direction_mₑ": {"in the ab plane": 0.15, "along c": 0.18}, "electron_density_of_states_mass_mₑ": 0.15, "effective_density_of_conduction_states_at_300_K_per_cm3": 1.5e+18, "conduction_bottom_at": "Γ", "distance_to_the_next_conduction_band_eV": 1.16, "hole_mass_mₑ": 0.67, "hole_masses_by_direction_mₑ": {"in the ab plane": 0.61, "along c": 0.82}, "hole_density_of_states_mass_mₑ": 1.8, "effective_density_of_valence_states_at_300_K_per_cm3": 6.2e+19, "valence_top_at": "Γ", "distance_to_the_next_valence_band_eV": 0.0}, "ground_state": {"method": "r²SCAN+rVV10", "program": "dft", "energy_above_hull_meV_per_atom": 3, "magnetic_order": "none"}, "notes_on_the_results": {"notes": ["Two bands meet at the valence top."]}, "run_times": {"this_property": ["r²SCAN+rVV10 single point with band energies (7 atoms, 4×4×4 k-mesh, bands at 49 k-points): 13 s on 4 vCPUs (AMD EPYC).", "r²SCAN+rVV10 single point with band energies, 5 runs (7 atoms, 4×4×4 k-mesh): from 8 s (bands at 259 k-points) to 19 s (bands at 256 k-points) on 16 vCPUs (AMD EPYC), summing to 66 s.", "BoltzTraP2, band interpolation and Boltzmann transport (7 atoms, 4 bands, 799 irreducible k-points): 26 s on 4 vCPUs (Intel Xeon).", "Together these used 20 vCPU-minutes."]}}